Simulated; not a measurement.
{"film": "porous organosilicate glass (SiCOH) with two methyl groups to three Si", "guest": "Mo", "charge": "+1", "method": "Plane-wave PAW DFT in our DFT code, at Γ, in fixed periodic cells with one added atom of the guest. Many starts were proposed by a learned potential, and r²SCAN found every structure here, with a cutoff of 330 eV, coarse grids and a held total spin. Energies are single points at those structures, with a free spin and the program's search for lower electronic states, in r²SCAN, r²SCAN+rVV10 and PBEsol at 570 eV, and in HSE06 and DD-PBE0 at 510 eV. (The cutoffs are smooth, and the program's warnings quote their upper ends, 10% higher.) Another method may prefer another site, spin or path than r²SCAN's. DD-PBE0 is PBE0 with 1/ε∞ of exact exchange, here 0.54. A full shell with a wide gap was tested for a magnetic state only in r²SCAN. There is no spin–orbit coupling, and no thermal or zero-point term. A cell's highest filled and lowest empty Kohn–Sham levels are given where they lie at the guest, shifted for its images, which can put them outside the gap.", "cells": "The film is modelled by 5 periodic cells, with no surface, which were chosen from 12 for a low energy and a wide gap. Each was built from chosen groups, with no dangling bond, by Wooten, Winer and Weaire's bond switching on our own rough springs, at a chosen 1.12 g/cm³ and around a pore about 1 nm wide, so its chemistry is assumed, and a deposited film has more defects. The learned potential PET-MAD-S 1.6 then relaxed each, with or without a brief anneal, and kept whichever of 50 or more local disturbances lowered it, and r²SCAN+rVV10 relaxed it to zero stress. This record uses 3 of them.", "check_against_measurements": "This film and charge haven't been checked. In the method's main check, which it missed, singly charged ions' barriers in SiO₂ and As₂Se₃ were about a quarter too low. Six looser comparisons were from 56% too low to 31% too high, and four disputed or doubtful measurements were missed by factors of 2 to 9.", "known_errors": "Cells' barriers scatter by a median 21% of their mean. A missed chain leaves a barrier too high, and a missed site too low. Searched twice as hard from another seed, 11 barriers under 2.8 eV moved by a mean of 7% (37% at worst). Higher ones are usually too high: 11 moved by a mean of 12% (39% at worst), mostly downwards. The RPA, at r²SCAN's structures, differed from 113 full shells' barriers by a mean of 4%, and VASP's r²SCAN from 14 barriers by 1%. In cells four times as large, 9 barriers at charge +1 moved by a mean of 1.4%, and 3 other saddles weren't found again. Real films have rarer and deeper traps, and other defects, than a few small cells do.", "film_alone": {"atoms_in_a_cell": {"Si": 27, "C": 18, "O": 45, "H": 54}, "density_g_per_cm3": 1.29, "r²SCAN_permittivity_at_Γ_as_a_median_of_three_cells": {"static": 2.59, "optical": 1.85}, "gap_at_Γ_eV": {"r²SCAN": 6.39, "r²SCAN+rVV10": 6.26, "PBEsol": 5.65, "HSE06": 7.02, "DD-PBE0": 10.24}}, "definitions": "A cell's barrier is the highest top on the lowest chain of hops found that takes the guest from its lowest site to a site at least 10 Å away, and counts from the lowest site. The search, in r²SCAN, pulled the guest from the low sites in many directions, ran elastic bands between some of them, converged the saddles that mattered, and relaxed to both sides of each. The other methods were run only at the first site and r²SCAN's one or two highest tops, so they can miss their own highest. It's that atom's own barrier, with no field and no other defect. The charge is the whole cell's, and the barrier has no correction for its images. The film's strain energy is that of its atoms as they stand, with the guest taken away, over the untouched film. Its lasting change compares the last site with the first, each emptied and relaxed. Two of the film's atoms count as bonded up to 0.33 Å over their covalent radii's sum, unless both are Si, Ge, B or P and they share two or more N, O or C neighbours. A bond is listed as broken or made only if their distance also changes by over 0.5 Å, and a metal's contacts with metals, Si or Ge aren't listed.", "this_charge's_mean_energy_over_the_stablest_at_mid-gap_eV": {"r²SCAN": 0.0, "HSE06": 0.0}, "mean_barrier_eV": {"r²SCAN+rVV10": 2.46, "PBEsol": 2.66, "HSE06": 2.3, "DD-PBE0": 2.21}, "methods_spread_percent_of_r²SCAN's": 19, "methods_agree_on_the_cells'_order": true, "rates": {"about": "log₁₀ of the rate a second of such a move, from each method's mean barrier, with an assumed prefactor of 10¹³ a second, no field, and the film and the charge unchanged. An error of 0.2 eV is 1.5 powers of ten at 400 °C.", "100 °C": {"r²SCAN": -19.4, "r²SCAN+rVV10": -20.2, "PBEsol": -22.9, "HSE06": -18.1, "DD-PBE0": -16.8, "r²SCAN's_slowest_and_fastest_cells": [-35.4, -6.0]}, "400 °C": {"r²SCAN": -5.0, "r²SCAN+rVV10": -5.4, "PBEsol": -6.9, "HSE06": -4.2, "DD-PBE0": -3.5, "r²SCAN's_slowest_and_fastest_cells": [-13.8, 2.5]}}, "by_cell": {"cell 1": {"search": "8 paths that a learned potential proposed, 162 pulls (9 of them drawing together atoms of the film that had lost a bond) and 6 bands met 152 sites and 22 converged saddles, in 10,404 force calls, of which the last 3,906 gained little or nothing.", "barrier_eV": {"r²SCAN": 1.41, "r²SCAN+rVV10": 1.45, "PBEsol": 1.98, "HSE06": 1.21, "DD-PBE0": 0.84}, "r²SCAN": {"lowest_site": {"film's_bonds_changed": {"broken": {"C–H": 1}}, "neighbours_Å": "H 1.70, C 2.16, O 2.19, O 2.20, O 2.51, O 2.57", "guest's_Bader_charge_e": 1.48, "cell's_moment_μB": 3.0, "guest's_Hirshfeld_moment_μB": 2.61, "highest_filled_level": {"over_the_film's_valence_edge_eV": 1.06, "share_on_the_guest": 0.74}, "lowest_empty_level": {"over_the_film's_valence_edge_eV": 3.97, "share_on_the_guest": 0.66}, "film's_strain_energy_eV": 5.77, "atoms_within_3.6_Å_of_the_guest_xyz": "H -0.07 1.10 1.29; C -2.13 0.22 -0.22; O -0.27 1.42 -1.64; O 0.36 -1.89 1.07; O 0.57 -1.95 -1.47; O 2.44 -0.40 -0.72; H -2.57 -0.68 -0.67; H -2.66 0.46 0.70; Si -1.95 1.60 -1.40; Si 1.90 -1.16 -2.06; Si 0.47 -3.01 -0.19; Si 0.93 1.54 -2.78; O 2.92 0.75 1.49; O 1.39 -0.01 -3.06; Si 0.63 -2.03 2.74"}, "highest_top": {"distance_from_the_lowest_site_Å": 4.4, "film's_bonds_changed_since_then": {"made": {"C–H": 1}}, "neighbours_Å": "O 2.13", "guest's_Bader_charge_e": 0.86, "cell's_moment_μB": 5.0, "guest's_Hirshfeld_moment_μB": 4.68, "highest_filled_level": {"over_the_film's_valence_edge_eV": 0.48, "share_on_the_guest": 0.78}, "lowest_empty_level": {"over_the_film's_valence_edge_eV": 2.37, "share_on_the_guest": 0.74}, "film's_strain_energy_eV": 0.52, "atoms_within_3.6_Å_of_the_guest_xyz": "O 0.92 0.91 1.70; H -0.26 -1.96 2.25; Si 2.22 1.82 1.13; O 3.06 0.73 0.31; Si 0.98 -0.01 3.13; C -0.39 -1.23 3.05; H -1.36 -0.73 2.95; O 1.59 2.94 0.16; H -2.65 2.00 0.43; H -1.05 2.77 -1.82"}, "hops": [{"top_eV": 1.3, "neighbours_at_the_top_Å": "O 2.21, O 2.30, H 2.39, O 2.80", "next_site_eV": 0.68, "neighbours_there_Å": "O 2.20, O 2.25, O 2.51", "guest_moves_Å": 2.2, "film's_largest_move_Å": 3.4, "lesser_sites_passed": 1}, {"top_eV": 0.91, "neighbours_at_the_top_Å": "H 2.19, O 2.21, O 2.39, O 2.68", "next_site_eV": 1.46, "neighbours_there_Å": "H 1.85, H 1.96, O 2.20, O 2.29", "guest_moves_Å": 0.5, "film's_largest_move_Å": 2.1, "lesser_sites_passed": 1}, {"top_eV": 1.41, "neighbours_at_the_top_Å": "O 2.13", "next_site_eV": 0.23, "neighbours_there_Å": "O 2.19, O 2.20, O 2.72", "guest_moves_Å": 7.4, "film's_largest_move_Å": 1.8, "lesser_sites_passed": 5}, {"top_eV": 1.13, "top_is": "the highest point of a pull or a band, as no saddle converged", "neighbours_at_the_top_Å": "O 2.18, O 2.18, O 2.68", "next_site_eV": 0.52, "neighbours_there_Å": "H 1.66, O 2.15, C 2.19, O 2.25, O 2.34", "guest_moves_Å": 1.2, "film's_largest_move_Å": 2.4}, {"top_eV": 0.73, "neighbours_at_the_top_Å": "H 1.67, C 2.23, O 2.23, O 2.26, O 2.35", "next_site_eV": 0.38, "neighbours_there_Å": "H 1.66, O 2.17, C 2.18, O 2.28, O 2.33", "guest_moves_Å": 0.4, "film's_largest_move_Å": 2.9}, {"top_eV": 0.65, "neighbours_at_the_top_Å": "H 1.66, O 2.12, C 2.17, O 2.40, O 2.60", "next_site_eV": 0.26, "neighbours_there_Å": "H 1.68, O 2.16, C 2.17, O 2.26, O 2.47, O 2.56", "guest_moves_Å": 1.2, "film's_largest_move_Å": 1.6}], "film's_bonds_changed_at_the_end": {"broken": {"C–H": 1}, "made": {"C–H": 1}}, "lasting_change_in_the_film_eV": -0.08}}, "cell 2": {"search": "10 paths that a learned potential proposed, 189 pulls (14 of them drawing together atoms of the film that had lost a bond) and 2 bands met 188 sites and 17 converged saddles, in 13,520 force calls, of which the last 7,546 gained little or nothing.", "barrier_eV": {"r²SCAN+rVV10": 3.66, "PBEsol": 3.96, "HSE06": 3.52, "DD-PBE0": 3.38}, "r²SCAN": {"lowest_site": {"film's_bonds_changed": {"broken": {"C–H": 1}}, "neighbours_Å": "H 1.70, C 2.16, O 2.20, O 2.24, O 2.42, O 2.58", "guest's_Bader_charge_e": 1.51, "cell's_moment_μB": 3.0, "guest's_Hirshfeld_moment_μB": 2.63, "highest_filled_level": {"over_the_film's_valence_edge_eV": 0.86, "share_on_the_guest": 0.74}, "lowest_empty_level": {"over_the_film's_valence_edge_eV": 3.7, "share_on_the_guest": 0.67}, "film's_strain_energy_eV": 6.09, "atoms_within_3.6_Å_of_the_guest_xyz": "H -0.29 1.08 -1.27; C 0.26 -1.63 -1.39; O -2.01 -0.82 -0.33; O 1.90 1.08 0.49; O -0.26 2.06 1.23; O 0.52 -1.94 1.62; H 0.36 -1.25 -2.41; H 1.08 -2.32 -1.17; Si -1.40 -2.26 -0.99; Si 1.24 2.59 0.83; O -2.66 1.06 1.27; Si -3.35 -0.03 0.29; Si -1.86 2.48 1.41; Si 3.34 0.30 0.90; O -1.38 -3.24 0.31; O 2.88 -0.91 1.87"}, "highest_top": {"distance_from_the_lowest_site_Å": 6.3, "film's_bonds_changed_since_then": "none", "neighbours_Å": "H 1.69, H 2.09, H 2.26, H 2.27, H 2.45, O 2.71", "guest's_Bader_charge_e": 1.15, "cell's_moment_μB": 3.0, "guest's_Hirshfeld_moment_μB": 3.49, "lowest_empty_level": {"over_the_film's_valence_edge_eV": 2.79, "share_on_the_guest": 0.47}, "film's_strain_energy_eV": 5.26, "atoms_within_3.6_Å_of_the_guest_xyz": "H 0.34 0.12 -1.65; H -1.88 -0.63 -0.67; H -1.84 1.23 -0.45; H 2.14 0.72 0.23; C -2.40 0.30 -0.28; H 0.86 -2.28 0.22; H 1.12 2.21 0.06; C 1.82 1.67 0.71; O 0.76 -0.05 2.60; O -1.70 -0.56 2.18; Si 1.28 1.49 2.50; C 1.53 -2.74 0.97; H 2.25 -2.00 1.31; Si -3.02 0.12 1.49; H -3.23 0.38 -0.99; Si -0.53 -0.82 3.28"}, "hops": [{"top_eV": 2.98, "top_is": "the highest point of a pull or a band, as no saddle converged", "neighbours_at_the_top_Å": "H 1.71, C 2.10, O 2.17, H 2.29, O 2.38, H 2.42, O 2.62", "next_site_eV": 1.1, "neighbours_there_Å": "H 1.71, C 2.02, H 2.12, O 2.17, O 2.35", "guest_moves_Å": 2.6, "film's_largest_move_Å": 4.3}, {"top_eV": 2.6, "top_is": "the highest point of a pull or a band, as no saddle converged", "neighbours_at_the_top_Å": "H 1.68, H 2.03, C 2.14, H 2.33, H 2.33", "next_site_eV": 1.99, "neighbours_there_Å": "H 1.70, H 2.00, H 2.10, C 2.16, H 2.33, O 2.37", "guest_moves_Å": 2.4, "film's_largest_move_Å": 3.0}, {"top_is": "the highest point of a pull or a band, as no saddle converged", "neighbours_at_the_top_Å": "H 1.69, H 2.09, H 2.26, H 2.27, H 2.45, O 2.71", "next_site_eV": 2.71, "neighbours_there_Å": "H 1.71, H 2.04, O 2.20, O 2.36", "guest_moves_Å": 3.7, "film's_largest_move_Å": 3.8, "lesser_sites_passed": 3}, {"top_eV": 3.0, "neighbours_at_the_top_Å": "H 1.70, O 2.19, H 2.33, O 2.43, O 2.76", "next_site_eV": 2.5, "neighbours_there_Å": "H 1.70, O 2.25, O 2.25", "guest_moves_Å": 2.0, "film's_largest_move_Å": 1.9}, {"top_eV": 3.04, "top_is": "the highest point of a pull or a band, as no saddle converged", "neighbours_at_the_top_Å": "H 1.67, O 2.42, O 2.52, O 2.54", "next_site_eV": 2.34, "neighbours_there_Å": "H 1.68, O 2.22, O 2.29, O 2.57", "guest_moves_Å": 1.8, "film's_largest_move_Å": 1.7, "lesser_sites_passed": 1}], "film's_bonds_changed_at_the_end": "none", "lasting_change_in_the_film_eV": 2.79}}, "cell 3": {"search": "7 paths that a learned potential proposed, 210 pulls (16 of them drawing together atoms of the film that had lost a bond) and 7 bands met 170 sites and 22 converged saddles, in 12,991 force calls, of which the last 3,973 gained little or nothing.", "barrier_eV": {"r²SCAN+rVV10": 2.26, "PBEsol": 2.03, "HSE06": 2.17}, "r²SCAN": {"lowest_site": {"film's_bonds_changed": {"broken": {"C–H": 1}}, "neighbours_Å": "H 1.68, C 2.15, O 2.18, O 2.20, O 2.43, O 2.58", "guest's_Bader_charge_e": 1.47, "cell's_moment_μB": 3.0, "guest's_Hirshfeld_moment_μB": 2.59, "highest_filled_level": {"over_the_film's_valence_edge_eV": 0.93, "share_on_the_guest": 0.71}, "lowest_empty_level": {"over_the_film's_valence_edge_eV": 3.84, "share_on_the_guest": 0.65}, "film's_strain_energy_eV": 5.81, "atoms_within_3.6_Å_of_the_guest_xyz": "H 0.16 1.50 0.75; C -0.44 1.25 -1.69; O 1.92 0.28 -0.99; O -1.69 -0.62 1.26; O 0.64 -0.88 2.17; O -0.07 -2.47 -0.72; H -0.93 0.70 -2.50; H -1.02 2.13 -1.44; Si 1.34 1.52 -2.00; Si -0.83 -1.55 2.35; Si 2.95 -1.01 -0.78; O 2.81 -1.38 0.79; Si 2.31 -0.82 2.24; Si -3.25 0.04 1.18"}, "highest_top": {"distance_from_the_lowest_site_Å": 10.3, "film's_bonds_changed_since_then": {"broken": {"C–H": 1}, "made": {"C–H": 1}}, "neighbours_Å": "H 1.62, H 2.09, C 2.17, H 2.21, H 2.33, O 2.37", "guest's_Bader_charge_e": 1.27, "cell's_moment_μB": 3.0, "guest's_Hirshfeld_moment_μB": 2.64, "highest_filled_level": {"over_the_film's_valence_edge_eV": 0.7, "share_on_the_guest": 0.69}, "lowest_empty_level": {"over_the_film's_valence_edge_eV": 2.54, "share_on_the_guest": 0.56}, "film's_strain_energy_eV": 5.64, "atoms_within_3.6_Å_of_the_guest_xyz": "H 0.04 -0.77 -1.43; H 1.39 -1.38 0.71; C -1.14 -1.84 0.15; H 1.98 -0.49 -0.85; H -0.12 0.76 2.20; O -0.59 1.57 -1.67; C 2.23 -1.19 -0.03; H -2.17 -1.49 -0.02; H -1.07 -2.23 1.17; H 2.16 1.71 0.02; C -1.08 1.18 2.55; O -2.93 1.14 0.35; H 3.05 -0.76 0.54; O -1.09 3.02 0.40; Si -2.12 2.15 1.35; Si -0.70 0.81 -3.16; O 0.59 -0.17 -3.29; H -1.64 0.35 2.98; Si -0.71 -3.19 -1.06; Si -0.77 3.15 -1.18"}, "hops": [{"top_eV": 0.62, "neighbours_at_the_top_Å": "H 1.68, C 2.12, O 2.16, O 2.44, O 2.64", "next_site_eV": 0.12, "neighbours_there_Å": "H 1.70, C 2.15, O 2.19, O 2.24, O 2.39", "guest_moves_Å": 2.2, "film's_largest_move_Å": 2.2}, {"top_eV": 1.14, "top_is": "the highest point of a pull or a band, as no saddle converged", "neighbours_at_the_top_Å": "H 2.15, O 2.20, H 2.28, O 2.52", "next_site_eV": 0.86, "neighbours_there_Å": "H 2.08, H 2.19, O 2.24, O 2.41", "guest_moves_Å": 2.6, "film's_largest_move_Å": 2.2, "lesser_sites_passed": 2}, {"top_eV": 1.27, "neighbours_at_the_top_Å": "O 2.14", "next_site_eV": 1.56, "neighbours_there_Å": "H 1.88, O 2.19, O 2.22", "guest_moves_Å": 3.9, "film's_largest_move_Å": 1.0}, {"top_eV": 1.09, "top_is": "the highest point of a pull or a band, as no saddle converged", "neighbours_at_the_top_Å": "H 2.11, O 2.29, O 2.68", "next_site_eV": 0.59, "neighbours_there_Å": "H 1.67, C 2.15, O 2.15, O 2.28, O 2.35", "guest_moves_Å": 1.8, "film's_largest_move_Å": 2.8, "lesser_sites_passed": 1}, {"top_eV": 0.97, "neighbours_at_the_top_Å": "H 1.65, C 2.18, O 2.25, O 2.30, O 2.32", "next_site_eV": 0.4, "neighbours_there_Å": "H 1.68, C 2.15, O 2.16, O 2.30, O 2.35", "guest_moves_Å": 0.1, "film's_largest_move_Å": 3.4}, {"top_is": "the highest point of a pull or a band, as no saddle converged", "neighbours_at_the_top_Å": "H 1.62, H 2.09, C 2.17, H 2.21, H 2.33, O 2.37", "next_site_eV": 1.19, "neighbours_there_Å": "H 1.67, H 2.09, C 2.13, O 2.16, H 2.33", "guest_moves_Å": 3.7, "film's_largest_move_Å": 6.0, "lesser_sites_passed": 1}], "film's_bonds_changed_at_the_end": {"broken": {"C–H": 1}, "made": {"C–H": 1}}, "lasting_change_in_the_film_eV": 0.0}}}, "doubts": ["Some of these results are doubtful; see the notes after them."], "notes_on_the_results": {"doubts": ["At the highest top in cell 1, the state in r²SCAN, r²SCAN+rVV10, PBEsol, HSE06 and DD-PBE0 has a moment of about 5 μB, but the structure was found with 3.", "In cell 1 the single points put the barrier far from the search's own, so an electronic state probably differs.", "The highest top in cell 2 is the highest point of a pull or a band, as no saddle converged, so it's rough.", "In cell 2 the guest leaves the film damaged, so a lower way probably exists, which may be a collective one.", "The highest top in cell 3 is the highest point of a pull or a band, as no saddle converged, so it's rough."]}, "run_times": ["further relaxations at one charge, in r²SCAN at the searches' cutoff, in our DFT code, 3 runs (145 atoms): 257 to 324 s each on one H200.", "a stretch of the search for hops, in r²SCAN at the searches' cutoff, in our DFT code, 6 runs (145 atoms): 637 to 1,917 s each on one H200.", "searches for saddles and their ends with a learned potential, and not DFT, 6 runs (145 atoms): 328 to 846 s each on one shared H100.", "saddles from proposed paths, in r²SCAN at the searches' cutoff, in our DFT code, 3 runs (145 atoms): 869 to 1,086 s each on one H200.", "single points in r²SCAN, with the search for lower states, in our DFT code, 11 runs (144 to 145 atoms): 42 to 1,161 s each on 8 vCPUs (AMD EPYC, Intel Xeon).", "single points in r²SCAN, then r²SCAN+rVV10, then PBEsol, with the search for lower states, in our DFT code, 7 runs (145 atoms): 150 to 991 s each on 8 vCPUs (AMD EPYC, Intel Xeon).", "single points in HSE06, then DD-PBE0, with the search for lower states, in our DFT code, 7 runs (145 atoms): 1,078 to 3,582 s each on 16 vCPUs (AMD EPYC, Intel Xeon).", "relaxations of the film with the guest taken out, in r²SCAN at the searches' cutoff, in our DFT code, 3 runs (144 atoms): 965 to 1,563 s each on 4 vCPUs (Intel Xeon)."]}